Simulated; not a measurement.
{"formula": "LaYS3", "space_group": "P2_1/m", "property": "spin–orbit splittings at the band edges", "method": {"name": "r²SCAN with spin–orbit coupling", "program": "dft", "known_error": "In our tests on 11 semiconductors with no atom heavier than tellurium, r²SCAN's split-off energies were typically 5% under the measured ones (in Carrier and Wei, arXiv:cond-mat/0403409), while its gaps are usually too narrow, and its spin splittings have had only one test against measurement (Sakano et al., arXiv:1205.3005)."}, "notes": ["The bands, and so the gap, were made self-consistent with spin–orbit coupling, with no atom moved.", "The crystal has an inversion, which with time reversal keeps every level twofold, so no band's spins are split.", "The remaining notes are on the crystal's structure and ground state.", "The gap in r²SCAN is typically 20 to 30% too narrow, by our tests."], "structure": {"cell": {"a": 11.136, "b": 4.028, "c": 21.773, "beta": 101.27}, "sites": [["La", "2e", 0.0912, 0.25, 0.364], ["La", "2e", 0.1998, 0.25, 0.0369], ["La", "2e", 0.309, 0.25, 0.2332], ["La", "2e", 0.698, 0.25, 0.2668], ["Y", "2e", 0.03, 0.25, 0.8502], ["Y", "2e", 0.1799, 0.25, 0.5462], ["Y", "2e", 0.4469, 0.25, 0.9165], ["Y", "2e", 0.523, 0.25, 0.5876], ["S", "2e", 0.0372, 0.25, 0.2297], ["S", "2e", 0.1249, 0.25, 0.663], ["S", "2e", 0.255, 0.25, 0.8233], ["S", "2e", 0.3636, 0.25, 0.4644], ["S", "2e", 0.453, 0.25, 0.134], ["S", "2e", 0.4935, 0.25, 0.7202], ["S", "2e", 0.6438, 0.25, 0.0137], ["S", "2e", 0.6575, 0.25, 0.4016], ["S", "2e", 0.7484, 0.25, 0.6732], ["S", "2e", 0.795, 0.25, 0.8649], ["S", "2e", 0.914, 0.25, 0.5363], ["S", "2e", 0.9423, 0.25, 0.0565]], "relaxed_in": "r²SCAN", "starting_structure": "a calculated one from the Materials Project"}, "values": {"r²SCAN_gap_without_the_coupling_eV": 1.11, "r²SCAN_gap_with_the_coupling_eV": 1.1, "valence_top_at": "Γ", "conduction_bottom_at": "Γ", "valence_spin_splitting_meV": 0, "valence_spin_splitting_coefficient_α_eV_Å": 0, "conduction_spin_splitting_meV": 0, "conduction_spin_splitting_coefficient_α_eV_Å": 0}, "measured": ["The measured band gap is 2 eV, at an unstated temperature, taken here to be of the form with space group P2_1/m (quoted by Adjogri and Meyer, Materials, 2021).", "A measured gap includes the effects of vibrations and of spin–orbit coupling, which usually narrow it, and an optical one is lower again by the exciton's binding. Where the gap is indirect, a value that isn't said to be direct or indirect may be the lowest direct gap.", "Measured: band gap 2.0 eV (at an unstated temperature)."], "ground_state": {"method": "r²SCAN", "program": "dft", "energy_above_hull_meV_per_atom": 0, "magnetic_order": "none"}, "notes_on_the_results": {"notes": ["Without the coupling, neither edge is a threefold level that lies clear of the other bands, so no split-off energy is given."]}, "run_times": {"this_property": ["r²SCAN+SOC single point with band energies (40 atoms, 10 k-points, with a search for the band edges over many further k-points): 75 s on 16 vCPUs (AMD EPYC)."]}}